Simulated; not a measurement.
{"formula": "RbLiBrCl", "space_group": "Cmcm", "property": "band gap", "method": {"name": "HSE06, without phonons or spin–orbit coupling, but for the values that name the coupling", "program": "dft"}, "values": {"band_gap_eV": 5.98, "gap_type": "direct", "valence_top_at": "Γ", "conduction_bottom_at": "Γ", "least_direct_gap_eV": 5.98, "band_gap_with_spin_orbit_eV": 5.91}, "structure": {"cell": {"a": 4.321, "b": 14.536, "c": 7.139}, "sites": [["Rb", "4c", 0, 0.3779, 0.25], ["Li", "4c", 0, 0.1022, 0.25], ["Br", "4c", 0, 0.6936, 0.25], ["Cl", "4a", 0, 0, 0]], "relaxed_in": "r²SCAN+rVV10", "starting_structure": "a calculated one, made by putting other elements into a structure from the Materials Project or the Crystallography Open Database and relaxing it with the learned potential PET-OMat"}, "ground_state": {"method": "r²SCAN+rVV10", "program": "dft", "energy_above_hull_meV_per_atom": 3, "band_gap_eV": 5.36, "magnetic_order": "none"}, "notes_on_the_results": {"notes": ["The gap with spin–orbit coupling is HSE06's, less the 0.07 eV that the coupling takes from the gap in r²SCAN on this structure."], "on_the_method": {"known_error": "In our tests on ten ionic halides to which it gave 4 to 6 eV, HSE06 was 1.1 to 2.6 eV narrower than the measured band gap."}}, "run_times": {"this_property": ["HSE06 single point with band energies (8 atoms, 36 k-points, bands at 3 k-points): 10 s on 16 vCPUs (Intel Xeon).", "r²SCAN single point, 2 runs (8 atoms): 7 s (48 k-points) and 14 s (162 k-points) on 4 vCPUs (Intel Xeon).", "r²SCAN single point with band energies, 2 runs (8 atoms, 48 k-points): 10 s (bands at 4 k-points) and 13 s (bands at 71 k-points) on 4 vCPUs (Intel Xeon).", "r²SCAN+SOC single point with band energies (8 atoms, 48 k-points, with a search for the band edges over many further k-points): 10 s on 16 vCPUs (Intel Xeon).", "Together these used 8.3 vCPU-minutes.", "Of these, the runs added for a study of the band edges with spin–orbit coupling (methods run: r²SCAN, r²SCAN+SOC) used 5.6 vCPU-minutes.", "A calculation may also rest on runs that weren't added for it."]}}